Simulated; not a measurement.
{"material": "amorphous SiO₂/largely crystalline HfO₂ with an oxide layer of 75% W and 25% Y", "family": "dipole layers between amorphous silica and largely crystalline hafnia", "design": {"dopant": "Y", "codopant": "W", "share": 75}, "added_cations_1e14_per_cm2": {"W": 5.44, "Y": 1.81}, "method": "Learned potentials made this structure. NEP89 quenched the two films, and PET-MAD relaxed them, and then, with every mass set to 25 u, melted the middle of the stack at 5000 K, held it at 3200 K for 4.5 ps, cooled it to 1400 K in 9 ps and then to 100 K, and relaxed it. r²SCAN at 500 eV (PAW, Γ point, dipole correction) then relaxed it for up to 12 steps, towards 0.12 eV/Å. Atoms tagged 0 stayed where the potentials put them, and those tagged 2 moved as one body. The undoped stacks' and crystalline oxides' values were calculated beforehand in the DFT code, with the same PAW files. A threshold shift is the vacuum step of a blank, which is the same stack with a layer of HfO₂, less this stack's.", "check_against_measurements": "This method missed its check: for six elements, differences between mean shifts were 0.32 V off, where 0.25 was allowed and predicting no change gives 0.44. That supports a large change's direction, and not its size. The other quantities are unchecked. No measured shift was compared for W. Measured with Y alone, in other stacks: −0.14 V for 0.1 nm of its oxide, and −0.22 V for 0.7 nm (Zheng et al., IEEE Transactions on Electron Devices, 2022).", "limits": "There is no silicon channel, gate metal or fixed charge, and the layer was put at the interface by hand. The potentials have no explicit long-range electrostatics. PET-MAD's energies favour large dipoles more than r²SCAN's do, so it probably exaggerates differences between layers. The slab's free faces can set its gap. The melt's height is fixed by an assumed volume for each oxide, which the added thickness mostly repeats.", "note": "This is one small glass. Its step scatters from glass to glass by 0.6 to 1.2 V, depending on the layer, so only the mean of many is a prediction. A state's shares are as the DFT code divides it among the atoms, and another division would give other shares.", "zero_of_the_shifts": "The blank only adds HfO₂ to HfO₂, which should shift nothing, yet its vacuum step lies 0.26 ± 0.05 V from that of the stack with no layer, for an unknown cause. So the zero of these shifts is unsure by about that much, and those from the blank were mostly more negative than the measured ones. This layer's mean shift is negative from the blank and positive from the stack with no layer, so the calculation doesn't show which way it moves a threshold.", "threshold_shift_of_all_cells_V": {"mean": -0.235, "standard_error": 0.076, "cells": 127, "mean_from_the_stack_with_no_layer": 0.027}, "r2SCAN": {"vacuum_step_hafnia_less_silica_eV": -2.366, "slab_gap_eV": 2.94, "highest_filled_state_shares": {"O": 0.97, "Si": 0.02, "Hf": 0.0, "Y": 0.0, "W": 0.01}, "lowest_empty_state_shares": {"O": 0.37, "Si": 0.0, "Hf": 0.05, "Y": 0.01, "W": 0.56}, "threshold_shift_V": 0.841, "largest_force_left_eV_per_angstrom": 0.361, "dopants": {"W": {"effective_coordination_number": 4.34, "oxygen_bond_angstrom": 1.84, "share_of_its_oxygens_on_Si": 0.26, "share_of_its_oxygens_on_Hf": 0.41}, "Y": {"effective_coordination_number": 4.76, "oxygen_bond_angstrom": 2.238, "share_of_its_oxygens_on_Si": 0.3, "share_of_its_oxygens_on_Hf": 0.5}}, "Si_O_Si_bridges": 43, "oxygens_on_one_Si": 10, "O_O_bonds": 0}, "structure_from_the_learned_potentials": {"cell_angstrom": [10.5, 10.5, 30.0], "elements": "O Si Si O O O Si O O O O Si O Si Si O Si Si O O O Si Si O O O O O O O O O Si O O O Si Si O O O Si O O O O Si O Si O Si O O O O Si O O Si Si O O Si Si O O Si O Si O O O Hf O O Hf O O Hf O O O Hf Hf Hf O O Hf O O Hf O O Hf O O O Hf O O O O O O Hf Hf O O O O O O O O O O O Hf Hf O O O O O O Hf Hf O O Hf O O Hf Hf Hf O O O O Hf O Hf Hf Hf Y O Y O O O O O O O W W W W O O O O O O W O O O O O W O O", "tags": "11011110011110101111101110110111100101000000001100000110011111001001000012212211222112212211122211111112211121121222122111212212221122222111122111111111111111111111111111111", "positions_angstrom": [[9.56, 9.597, 10.624], [1.666, 7.997, 9.223], [0.545, 3.571, 8.679], [1.506, 2.493, 9.381], [0.057, 4.642, 9.791], [6.808, 2.592, 11.988], [5.777, 1.365, 11.82], [4.433, 6.752, 5.092], [5.133, 9.379, 5.588], [9.292, 0.735, 12.683], [4.849, 5.499, 9.29], [10.04, 6.085, 10.318], [1.015, 9.71, 12.355], [8.955, 9.348, 6.728], [5.25, 9.074, 11.73], [5.259, 4.156, 5.148], [2.406, 9.89, 11.524], [9.867, 9.692, 12.246], [2.778, 0.914, 11.091], [5.359, 1.321, 10.228], [7.519, 5.166, 12.628], [8.358, 6.497, 7.982], [4.462, 2.465, 14.328], [5.155, 4.673, 11.776], [4.639, 1.642, 12.94], [4.256, 7.725, 7.529], [8.677, 6.468, 9.548], [9.846, 6.029, 11.91], [6.817, 6.023, 7.906], [6.232, 10.348, 12.17], [9.081, 8.615, 13.093], [0.082, 7.888, 17.135], [5.783, 0.019, 9.324], [9.848, 2.943, 7.705], [9.446, 10.3, 7.942], [5.894, 7.774, 12.344], [4.066, 5.213, 5.526], [2.003, 2.304, 10.926], [5.896, 3.523, 7.558], [5.955, 1.586, 5.633], [10.474, 4.151, 5.415], [6.244, 3.152, 6.012], [1.408, 8.662, 7.766], [2.59, 8.597, 5.525], [10.284, 9.016, 5.803], [8.441, 7.936, 7.302], [6.722, 4.192, 11.591], [9.277, 1.554, 10.091], [6.064, 0.06, 6.246], [7.864, 3.404, 5.826], [1.165, 8.214, 6.232], [2.559, 4.74, 5.078], [1.379, 4.453, 7.581], [7.377, 10.362, 9.377], [0.732, 2.096, 11.865], [1.242, 4.994, 6.03], [0.971, 6.608, 6.061], [2.568, 6.66, 9.147], [9.656, 1.957, 11.627], [8.953, 0.068, 9.481], [5.183, 9.2, 10.074], [6.953, 4.238, 9.954], [9.262, 3.897, 6.49], [3.867, 6.323, 8.319], [2.282, 9.159, 10.096], [5.434, 0.229, 7.746], [4.122, 8.143, 5.931], [0.418, 7.374, 9.989], [6.134, 4.733, 8.619], [9.126, 5.378, 7.132], [7.634, 10.082, 6.089], [3.843, 5.244, 7.125], [5.343, 4.823, 20.66], [5.52, 7.7, 23.105], [5.519, 10.423, 22.912], [1.956, 2.241, 20.549], [9.02, 7.7, 23.104], [7.272, 5.214, 24.866], [9.011, 6.525, 16.657], [7.188, 0.723, 21.029], [9.022, 10.423, 22.912], [0.269, 2.773, 24.916], [9.02, 3.921, 24.493], [9.952, 3.838, 18.114], [9.09, 0.53, 20.277], [3.769, 5.214, 24.867], [9.018, 2.449, 23.104], [4.015, 7.596, 19.614], [3.769, 8.022, 24.918], [7.27, 2.772, 24.922], [6.301, 8.016, 17.702], [0.4, 1.015, 21.334], [2.774, 3.638, 11.419], [9.021, 9.17, 24.495], [0.271, 8.022, 24.918], [0.271, 10.465, 24.869], [7.883, 0.997, 15.692], [1.813, 5.269, 20.829], [8.209, 7.421, 18.467], [0.445, 5.502, 17.229], [7.007, 3.8, 20.956], [7.641, 6.585, 21.318], [10.112, 9.083, 20.594], [0.269, 5.215, 24.867], [2.021, 3.92, 24.493], [8.932, 4.02, 21.108], [4.434, 7.499, 17.641], [8.485, 4.718, 17.207], [7.27, 10.463, 24.869], [3.388, 3.81, 20.508], [3.182, 5.98, 13.25], [9.022, 5.174, 22.909], [2.965, 5.114, 16.756], [2.021, 10.423, 22.912], [5.521, 5.174, 22.91], [5.521, 2.449, 23.106], [9.267, 2.558, 19.695], [5.521, 3.921, 24.493], [7.27, 6.585, 23.393], [2.601, 5.926, 19.014], [3.398, 2.425, 17.36], [0.413, 6.648, 21.269], [2.021, 2.448, 23.104], [2.953, 3.072, 14.135], [3.77, 2.773, 24.919], [3.77, 1.334, 23.395], [9.098, 7.235, 20.272], [7.271, 8.022, 24.92], [2.019, 5.174, 22.91], [2.02, 9.17, 24.494], [5.747, 8.963, 19.54], [3.642, 1.266, 21.292], [0.269, 6.584, 23.392], [5.521, 9.17, 24.495], [0.269, 1.334, 23.393], [2.02, 7.7, 23.102], [3.77, 10.464, 24.87], [9.184, 5.907, 14.646], [9.53, 5.248, 19.673], [1.572, 9.692, 20.839], [10.142, 2.23, 16.898], [7.269, 1.334, 23.395], [3.77, 6.585, 23.392], [5.267, 0.034, 20.672], [7.517, 7.238, 13.555], [9.154, 3.456, 11.888], [0.675, 10.056, 17.452], [9.319, 10.493, 18.483], [5.165, 3.92, 14.159], [4.948, 1.544, 15.562], [1.732, 0.522, 19.378], [2.352, 7.536, 15.916], [3.027, 10.291, 16.952], [3.539, 9.155, 20.859], [1.764, 6.909, 17.369], [3.696, 4.416, 12.879], [4.529, 0.634, 17.131], [9.659, 4.708, 13.267], [7.29, 7.41, 15.978], [4.992, 4.194, 18.62], [5.769, 9.848, 16.934], [0.833, 4.541, 13.466], [1.517, 3.514, 18.881], [0.619, 3.683, 21.299], [9.453, 1.545, 15.339], [5.655, 6.409, 19.628], [3.716, 9.307, 12.273], [3.647, 6.309, 21.289], [9.301, 3.102, 14.381], [4.939, 0.992, 18.874], [3.292, 4.033, 18.113], [1.986, 8.296, 18.758], [0.07, 0.132, 15.342]]}, "structure_after_r2SCAN": {"cell_angstrom": [10.5, 10.5, 30.0], "elements": "O Si Si O O O Si O O O O Si O Si Si O Si Si O O O Si Si O O O O O O O O O Si O O O Si Si O O O Si O O O O Si O Si O Si O O O O Si O O Si Si O O Si Si O O Si O Si O O O Hf O O Hf O O Hf O O O Hf Hf Hf O O Hf O O Hf O O Hf O O O Hf O O O O O O Hf Hf O O O O O O O O O O O Hf Hf O O O O O O Hf Hf O O Hf O O Hf Hf Hf O O O O Hf O Hf Hf Hf Y O Y O O O O O O O W W W W O O O O O O W O O O O O W O O", "tags": "11011110011110101111101110110111100101000000001100000110011111001001000012212211222112212211122211111112211121121222122111212212221122222111122111111111111111111111111111111", "positions_angstrom": [[9.58, 9.643, 10.606], [1.645, 7.992, 9.217], [0.545, 3.571, 8.679], [1.464, 2.439, 9.349], [0.073, 4.626, 9.804], [6.822, 2.489, 11.99], [5.757, 1.287, 11.8], [4.433, 6.752, 5.092], [5.133, 9.379, 5.588], [9.17, 0.773, 12.657], [4.852, 5.499, 9.295], [10.027, 6.061, 10.305], [0.928, 9.709, 12.406], [8.955, 9.348, 6.728], [5.118, 9.024, 11.68], [5.259, 4.156, 5.148], [2.312, 9.878, 11.551], [9.795, 9.676, 12.227], [2.698, 0.902, 11.139], [5.373, 1.279, 10.209], [7.413, 5.127, 12.58], [8.358, 6.497, 7.982], [4.272, 2.307, 14.278], [5.104, 4.479, 11.772], [4.596, 1.586, 12.871], [4.256, 7.725, 7.529], [8.654, 6.434, 9.557], [9.836, 5.99, 11.902], [6.817, 6.023, 7.906], [6.156, 10.25, 12.145], [8.913, 8.619, 12.996], [-0.319, 7.591, 16.897], [5.747, -0.039, 9.306], [9.848, 2.943, 7.705], [9.446, 10.3, 7.942], [5.721, 7.668, 12.208], [4.066, 5.213, 5.526], [1.903, 2.263, 10.903], [5.896, 3.523, 7.558], [5.955, 1.586, 5.633], [10.474, 4.151, 5.415], [6.244, 3.152, 6.012], [1.408, 8.662, 7.766], [2.59, 8.597, 5.525], [10.284, 9.016, 5.803], [8.441, 7.936, 7.302], [6.698, 4.088, 11.556], [9.073, 1.545, 10.037], [6.064, 0.06, 6.246], [7.864, 3.404, 5.826], [1.165, 8.214, 6.232], [2.559, 4.74, 5.078], [1.379, 4.453, 7.581], [7.329, 10.168, 9.384], [0.587, 2.045, 11.779], [1.242, 4.994, 6.03], [0.971, 6.608, 6.061], [2.579, 6.678, 9.164], [9.513, 1.986, 11.525], [8.881, 0.03, 9.449], [5.033, 9.194, 10.039], [6.935, 4.178, 9.938], [9.262, 3.897, 6.49], [3.867, 6.323, 8.319], [2.179, 9.168, 10.125], [5.434, 0.229, 7.746], [4.122, 8.143, 5.931], [0.385, 7.352, 9.955], [6.134, 4.733, 8.619], [9.126, 5.378, 7.132], [7.634, 10.082, 6.089], [3.843, 5.244, 7.125], [4.863, 4.439, 20.248], [4.906, 7.148, 22.743], [4.905, 9.871, 22.549], [1.357, 1.726, 20.214], [8.405, 7.147, 22.741], [6.657, 4.661, 24.504], [8.556, 6.253, 16.526], [6.591, 0.2, 20.687], [8.408, 9.87, 22.55], [-0.345, 2.22, 24.554], [8.405, 3.368, 24.131], [9.414, 3.421, 17.752], [8.485, 0.01, 19.883], [3.154, 4.662, 24.504], [8.404, 1.897, 22.741], [3.354, 7.163, 19.375], [3.155, 7.47, 24.556], [6.655, 2.22, 24.559], [5.569, 7.371, 17.417], [-0.216, 0.481, 20.955], [2.626, 3.623, 11.396], [8.407, 8.617, 24.133], [-0.344, 7.469, 24.556], [-0.344, 9.912, 24.506], [7.438, 0.763, 15.075], [1.203, 4.741, 20.459], [7.592, 7.028, 18.268], [-0.042, 5.184, 17.076], [6.405, 3.286, 20.596], [6.837, 6.047, 20.96], [9.434, 8.572, 20.251], [-0.346, 4.662, 24.504], [1.406, 3.367, 24.131], [8.35, 3.408, 20.751], [3.508, 7.114, 17.308], [8.007, 4.393, 16.871], [6.655, 9.91, 24.506], [2.836, 3.327, 20.114], [3.12, 5.86, 13.213], [8.407, 4.621, 22.547], [2.417, 4.665, 16.506], [1.406, 9.87, 22.549], [4.906, 4.622, 22.548], [4.906, 1.896, 22.744], [8.694, 2.05, 19.3], [4.906, 3.368, 24.131], [6.655, 6.032, 23.03], [2.065, 5.467, 18.745], [2.733, 1.954, 17.143], [-0.183, 6.132, 20.925], [1.406, 1.896, 22.741], [2.782, 2.9, 13.992], [3.156, 2.22, 24.557], [3.155, 0.781, 23.032], [8.428, 6.716, 20.05], [6.656, 7.469, 24.558], [1.405, 4.621, 22.548], [1.406, 8.617, 24.132], [5.065, 8.468, 19.185], [3.05, 0.784, 20.939], [-0.345, 6.032, 23.03], [4.906, 8.618, 24.133], [-0.346, 0.781, 23.031], [1.405, 7.148, 22.74], [3.155, 9.911, 24.507], [8.97, 5.902, 14.549], [8.859, 4.75, 19.409], [0.952, 9.129, 20.365], [9.616, 1.833, 16.536], [6.655, 0.782, 23.032], [3.155, 6.032, 23.03], [4.655, -0.463, 20.348], [7.332, 7.211, 13.432], [9.069, 3.502, 11.752], [0.091, 9.803, 17.022], [8.722, 10.03, 18.093], [4.987, 3.764, 14.243], [4.575, 1.271, 15.484], [1.141, 0.08, 19.003], [1.707, 6.977, 15.436], [2.436, 9.869, 16.573], [2.951, 8.694, 20.64], [1.368, 6.527, 17.029], [3.626, 4.294, 12.844], [3.978, 0.139, 16.821], [9.526, 4.681, 13.234], [6.78, 7.037, 15.786], [4.479, 3.668, 18.299], [5.118, 9.275, 16.624], [0.658, 4.471, 13.621], [0.912, 3.137, 18.646], [0.005, 3.155, 20.991], [9.03, 1.299, 14.825], [5.052, 5.978, 19.009], [3.618, 9.285, 12.299], [3.139, 5.792, 20.944], [8.983, 3.049, 14.209], [4.36, 0.49, 18.552], [2.743, 3.566, 17.872], [1.416, 7.866, 18.688], [-0.365, -0.129, 14.961]]}, "run_times": ["melt and quench of 2 cells with the learned potential PET-MAD, 64 runs (173 atoms): 2,105 to 6,368 s each on 4 vCPUs (AMD EPYC, Intel Xeon).", "r²SCAN relaxation, 128 runs (173 atoms): 142 to 796 s each on 16 vCPUs (AMD EPYC, Intel Xeon).", "HSE06 single point, 4 runs (173 atoms): 520 to 941 s each on 16 vCPUs (AMD EPYC, Intel Xeon)."]}